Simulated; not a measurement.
{"formula": "Ba2NiH4", "space_group": "C2/c", "property": "relaxed structure and formation energy", "method": {"name": "r²SCAN", "program": "dft", "known_error": "On compounds other than oxides and halides in our tests, it missed measured formation enthalpies by 0.06 eV per atom and volumes by 1.6% on average. Its competing phases and elements may have used any of our builds. Put on one zero, their energies agreed within 0.13 meV per atom in nine of ten, but about one magnetic run in fifty ended in another state."}, "notes": ["The hull is built from a list of measured and predicted phases of these elements, in the same method. Most of those were relaxed by a learned potential and then loosely by DFT, which in a few left the potential's cell as it was.", "In our tests the cohesive energies of 22 transition metals missed by 0.4 eV per atom on average, and a compound carries its elements' errors in proportion.", "The formation energy leaves out zero-point energy, which matters with so much hydrogen.", "A label such as Ba1 counts that element's sites, in the structure's order.", "The formation energy is relative to bcc Ba, ferromagnetic fcc Ni and H₂ molecules.", "Our list of phases has no other structure of this formula, so none was compared."], "values": {"formation_energy_eV_per_atom": -0.507, "energy_above_hull_meV_per_atom": 39, "cohesive_energy_eV_per_atom": 3.09, "band_gap_eV": 0.71, "gap_is_direct": false, "least_direct_gap_eV": 0.8, "density_g_per_cm3": 4.52, "volume_Å3_per_atom": 17.72, "magnetic_order": "none", "dimensions_of_bonding": 3, "is_polar": false, "nearest_neighbours_Å": {"Ni–H": 1.6, "Ba–H": 2.69}, "neighbours": {"Ba1": "8 H at 2.72 to 3.06 Å", "Ba2": "10 H at 2.83 to 2.96 Å", "Ba3": "7 H at 2.69 to 2.94 Å", "Ni": "4 H at 1.60 to 1.63 Å [NiH₄ tetrahedron, angles 101 to 125°]", "H1, H2, H3 and H4": "1 Ni at 1.60 to 1.63 Å and 4 Ba at 2.69 to 3.06 Å"}, "shortest_distances_of_other_pairs_Å": {"Ba–Ni": 3.14, "Ba–Ba": 3.8}, "lowest_mixture_of_other_formulas": [{"formula": "BaH2", "space_group": "Pnma", "share_of_atoms": 0.857, "formation_energy_eV_per_atom": -0.637, "structure_is_from": "the Materials Project"}, {"formula": "Ni", "share_of_atoms": 0.143}], "energy_above_that_mixture_meV_per_atom": 39}, "structure": {"cell": {"a": 16.724, "b": 7.829, "c": 8.034, "beta": 109.34}, "sites": [["Ba", "4e", 0, 0.0036, 0.25], ["Ba", "4e", 0, 0.4896, 0.25], ["Ba", "8f", 0.245, 0.4996, 0.4226], ["Ni", "8f", 0.1163, 0.2687, 0.5821], ["H", "8f", 0.0146, 0.2427, 0.5227], ["H", "8f", 0.1296, 0.4747, 0.5977], ["H", "8f", 0.1342, 0.2324, 0.4002], ["H", "8f", 0.1643, 0.178, 0.7667]], "relaxed_in": "r²SCAN", "before_relaxation": {"source": "a guess, made by putting other elements into another crystal's structure, and relaxing or resizing it with learned potentials", "space_group": "C2/c", "cell": {"a": 17.271, "b": 7.885, "c": 8, "beta": 111.97}, "sites": [["Ba", "4e", 0, 0.0029, 0.25], ["Ba", "4e", 0, 0.4916, 0.25], ["Ba", "8f", 0.2409, 0.4939, 0.4304], ["Ni", "8f", 0.1178, 0.2669, 0.5871], ["H", "8f", 0.0181, 0.2422, 0.5254], ["H", "8f", 0.1268, 0.4722, 0.6018], ["H", "8f", 0.1329, 0.2297, 0.4035], ["H", "8f", 0.1768, 0.1725, 0.7641]]}}, "notes_on_the_results": {"notes": ["DFT reaches this structure both by itself and after a learned potential has taken the relaxation's first steps. No distortion of lower symmetry was looked for, except any that an order of spins or orbitals brings, so the crystal may be unstable against one.", "Through its 8 H, Ba1 shares a face with 1 Ba, edges with 5 Ba and 4 Ni, and corners with 10 Ba. Through its 10 H, Ba2 shares faces with 5 Ba and 2 Ni, edges with 1 Ba and 2 Ni, and corners with 10 Ba. Through its 7 H, Ba3 shares a face with 1 Ba, edges with 5 Ba and 3 Ni, and corners with 8 Ba and 1 Ni. Through its 4 H, Ni shares a face with 1 Ba, edges with 6 Ba, and a corner with 1 Ba.", "No moments survive from a start with parallel spins.", "The band gap is indirect, from the zone-boundary point k = (1, 0, 0) to Γ. The least direct gap lies at Γ. Here k is in the reciprocal axes of the conventional cell.", "At its size, the gap in r²SCAN is typically 20 to 40% too narrow, by our tests, and can be under half the real one."]}, "run_times": {"relaxation_and_ground_state": ["The learned potential PET-OMat, first guess at the structure, which DFT may not use (28 atoms): 8 s on 4 vCPUs (Intel Xeon).", "r²SCAN single point, 5 runs (28 atoms): from 13 s (3×3×3 k-mesh, spin-polarised) to 29 s (120 k-points) on 16 vCPUs (Intel Xeon), summing to 99 s.", "r²SCAN relaxation, 2 runs (28 atoms): 11 s (3×3×3 k-mesh, 4 steps) and 17 s (48 k-points, 5 steps) on 16 vCPUs (Intel Xeon).", "r²SCAN single point with band energies, 2 runs (28 atoms, 48 k-points): 12 s (bands at 18 k-points) and 42 s (bands at 106 k-points) on 16 vCPUs (Intel Xeon).", "Together these used 49 vCPU-minutes."]}}